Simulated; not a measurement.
{"formula": "AgGaO2", "space_group": "R-3m", "property": "relaxed structure and ground state", "method": {"name": "BEEF-vdW", "program": "VASP 6.6.1", "in_general": "The crystal is relaxed with density functional theory in VASP, a plane-wave PAW code, using BEEF-vdW, a nonlocal van der Waals functional that was trained on molecules, solids and surfaces, with spin. DFT starts from a learned potential's guess (PET-MAD or PET-OMat) where that lies near the starting structure, and from the starting structure too where the guess goes far. A few collinear magnetic orders are tried wherever a moment survives, and the relaxation keeps the starting symmetry unless such an order lowers it. All this is at 0 K, for perfectly ordered crystals, without zero-point energy, spin–orbit coupling or a Hubbard U. VASP gives the energies, forces and stresses, and our own optimiser moves the atoms and the cell, with the stress corrected for the finite cutoff."}, "values": {"volume_Å3_per_atom": 12.76, "density_g_per_cm3": 6.82, "formation_energy_eV_per_atom": -1.22, "band_gap_eV": 0.6, "least_direct_gap_eV": 1.61, "magnetic_order": "none"}, "structure": {"cell": {"a": 3.055, "c": 18.94}, "sites": [["Ag", "3a", 0, 0, 0], ["Ga", "3b", 0, 0, 0.5], ["O", "6c", 0, 0, 0.1132]], "relaxed_in": "BEEF-vdW", "starting_structure": "a calculated one from the Open Quantum Materials Database", "before_relaxation": {"space_group": "R-3m", "cell": {"a": 2.991, "c": 18.741}, "sites": [["Ag", "3a", 0, 0, 0], ["Ga", "3b", 0, 0, 0.5], ["O", "6c", 0, 0, 0.1125]]}}, "notes_on_the_results": {"notes": ["Relaxed AgGaO₂: space group R-3m, 4 atoms in the primitive cell, 12.76 Å³ per atom, 6.82 g/cm³", "Neighbours: Ag has 2 O at 2.14 Å (180° apart) and 6 Ag at 3.06 Å. Ga has 6 O at 2.03 Å [GaO₆ octahedron, angles 83 to 97°]. O has 3 Ga at 2.03 Å and 1 Ag at 2.14 Å. The shortest Ga–Ga distance is 3.06 Å and Ag–Ga 3.62 Å.", "Formation energy: −1.220 eV per atom, from fcc Ag (space group Fm-3m), α-Ga (space group Cmce) and O₂ molecules.", "Magnetism: no moments. No lower state came from starting with parallel or opposed spins.", "Band gap (BEEF-vdW): 0.60 eV, indirect, from the zone-boundary point k = (0, 0.5, 1) to Γ. The least direct gap is 1.61 eV, at Γ. Here k is in the reciprocal axes of the conventional cell."]}, "run_times": {"this_calculation": ["VASP, BEEF-vdW single point, 4 runs: from 22 s (4 atoms, 200 k-points, light settings) to 61 s (8 atoms, 100 k-points, spin-polarised, light settings) on 16 vCPUs (AMD EPYC), summing to 2.3 min.", "The learned potential PET-OMat, finite-difference Hessian to precondition DFT's relaxation (4 atoms): 12 s on 4 vCPUs (AMD EPYC).", "VASP, BEEF-vdW relaxation (4 atoms, 256 k-points, 3 steps): 82 s on 16 vCPUs (AMD EPYC).", "VASP, BEEF-vdW single point with band energies (4 atoms, 400 k-points, bands at 281 k-points): 53 s on 16 vCPUs (AMD EPYC).", "Together these used 74 vCPU-minutes."]}}